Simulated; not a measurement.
{"formula": "Nb2WB2", "space_group": "P4/mbm", "property": "electric field gradients and quadrupole couplings", "method": {"name": "r²SCAN", "program": "dft", "known_error": "In our tests on 74 crystals, 83 quadrupole couplings of various elements lay typically 10% from the measured ones, and within 25% four times in five, though small ones can be far off."}, "notes": ["The gradients are for atoms at rest. Vzz is the tensor's principal value of largest size. A coupling is the size of eQVzz/h, for the isotope's tabulated quadrupole moment Q (Stone, IAEA, INDC(NDS)-0833, 2021).", "Spin–orbit coupling is left out, which can move the gradients at and beside W. In our tests it moved some heavy elements' by next to nothing, and Bi's in Bi₂Se₃ by over half.", "We haven't compared a gradient at W with measurement, so the known error doesn't cover it."], "caution": "Some of these results are doubtful; see the notes after them.", "structure": {"cell": {"a": 6.11, "c": 3.284}, "sites": [["Nb", "4g", 0.1778, 0.6778, 0], ["W", "2b", 0, 0, 0.5], ["B", "4h", 0.3901, 0.8901, 0.5]], "relaxed_in": "r²SCAN", "starting_structure": "a calculated one from the Alexandria database"}, "values": {"sites": {"Nb": {"Vzz_1e21_V_per_m2": -3.83, "asymmetry": 0.62, "isotope": "93Nb", "quadrupole_coupling_size_MHz": 29.6, "highest_NQR_line_MHz": 4.78}, "W": {"Vzz_1e21_V_per_m2": 4.13, "asymmetry": 0.0}, "B": {"Vzz_1e21_V_per_m2": 0.15, "asymmetry": 0.98, "isotope": "11B", "quadrupole_coupling_size_MHz": 0.143, "highest_NQR_line_MHz": 0.082}}}, "ground_state": {"method": "r²SCAN", "program": "dft", "energy_above_hull_meV_per_atom": 0, "magnetic_order": "none"}, "notes_on_the_results": {"notes": ["By Löwdin's projections, B's p orbital along the axis of Vzz holds 0.86 electrons, and the two across it 0.92 each on average. These counts move charge from anions to cations, so they compare only between sites with like neighbours, and to about 0.03 electron. In our tests an imbalance of under 0.2 electron followed the gradient poorly.", "At Nb and W, a coarser mesh of k-points may change the gradient by up to a quarter, or by 0.04 × 10²¹ V/m² where it is small.", "Where the asymmetry is near 1, Vzz's sign and axis say little."]}, "run_times": {"this_property": ["r²SCAN single point with electric field gradients (10 atoms, 3,136 k-points): 10 s on 16 vCPUs (AMD EPYC).", "r²SCAN single point with electric field gradients (10 atoms, 1,536 k-points): 23 s on 4 vCPUs (AMD EPYC).", "r²SCAN single point (10 atoms, 704 k-points): 19 s on 4 vCPUs (AMD EPYC).", "Together these used 5.5 vCPU-minutes."]}}